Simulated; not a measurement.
{"formula": "Bi2In2Te5", "space_group": "P-3m1", "property": "electric field gradients and quadrupole couplings", "method": {"name": "r²SCAN+rVV10", "program": "dft", "known_error": "In our tests on 74 crystals, 83 quadrupole couplings of various elements lay typically 10% from the measured ones, and within 25% four times in five, though small ones can be far off."}, "notes": ["The gradients are for atoms at rest. Vzz is the tensor's principal value of largest size. A coupling is the size of eQVzz/h, for the isotope's tabulated quadrupole moment Q (Stone, IAEA, INDC(NDS)-0833, 2021, and for Bi arXiv:2503.19488). A site's number counts its element's sites in the structure's order. The gradients are calculated with harder PAW data than usual, which can change the gradients at elements other than Bi by about a tenth.", "Spin–orbit coupling is left out, which can move the gradients at and beside Bi, In and Te. In our tests it moved some heavy elements' by next to nothing, and Bi's in Bi₂Se₃ by over half."], "caution": "Some of these results are doubtful; see the notes after them.", "structure": {"cell": {"a": 4.334, "c": 17.967}, "sites": [["Bi", "2d", "1/3", "2/3", 0.1151], ["In", "2c", 0, 0, 0.3381], ["Te", "1a", 0, 0, 0], ["Te", "2d", "1/3", "2/3", 0.4174], ["Te", "2d", "1/3", "2/3", 0.7823]], "relaxed_in": "r²SCAN+rVV10", "starting_structure": "a calculated one from the Alexandria database"}, "values": {"sites": {"Bi": {"Vzz_1e21_V_per_m2": 1.18, "asymmetry": 0.0, "Vzz_axis": "along c", "isotope": "209Bi", "quadrupole_coupling_size_MHz": 12.0, "highest_NQR_line_MHz": 2.0}, "In": {"Vzz_1e21_V_per_m2": 3.8, "asymmetry": 0.0, "isotope": "115In", "quadrupole_coupling_size_MHz": 70.8, "highest_NQR_line_MHz": 11.8}, "Te1": {"Vzz_1e21_V_per_m2": 12.5, "asymmetry": 0.0}, "Te2": {"Vzz_1e21_V_per_m2": 0.93, "asymmetry": 0.0}, "Te3": {"Vzz_1e21_V_per_m2": 2.77, "asymmetry": 0.0}}}, "ground_state": {"method": "r²SCAN+rVV10", "program": "dft", "energy_above_hull_meV_per_atom": 74, "magnetic_order": "none"}, "notes_on_the_results": {"notes": ["At Bi, a coarser mesh of k-points changes the gradient by 24%.", "By Löwdin's projections, Bi's p orbital along the axis of Vzz holds 0.90 electrons, and the two across it 0.92 each on average. These counts move charge from anions to cations, so they compare only between sites with like neighbours, and to about 0.03 electron. In our tests an imbalance of under 0.2 electron followed the gradient poorly.", "At In, Te1, Te2 and Te3, a coarser mesh of k-points may change the gradient by up to a quarter, or by 0.04 × 10²¹ V/m² where it is small."]}, "run_times": {"this_property": ["r²SCAN+rVV10 single point with electric field gradients, 2 runs (9 atoms, 800 eV cutoff): 29 s (900 k-points) and 82 s (1,815 k-points) on 16 vCPUs.", "r²SCAN+rVV10 single point (9 atoms, 441 k-points): 10 s on 16 vCPUs (AMD EPYC).", "Together these used 32 vCPU-minutes."]}}